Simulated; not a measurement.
{"subject": "InGaZnO₄ with Sb on 25% of the Zn sites (3.1×10²¹ cm⁻³)", "series": ["Dopants on 25% of the Zn sites of InGaZnO₄ (3.1×10²¹ cm⁻³)", "Sb on Zn in InGaZnO₄"], "host": {"name": "InGaZnO₄", "space_group": "R3m", "conventional_vectors_ang": {"a": [-1.655, 2.867, 0.0], "b": [3.311, 0.0, 0.0], "c": [0.0, 0.0, -25.765]}, "about": "Its lattice was relaxed beforehand in our DFT code, with r²SCAN. It's a crystal with its Ga and Zn in separate layers. Real IGZO has those mixed, and in transistors is mostly amorphous.", "conduction_edge_at": "Γ", "valence_edge_at": "0.33 of the way from Γ to Z"}, "cell": {"about": "One neutral dopant in a periodic cell with the undoped lattice, so the dopants form an ordered array, all of them substitutional, with no pairs, clusters or compensating defects. It doesn't show whether so much can be dissolved, or how much of it would be active in a real sample. In particular, one neutral dopant can't form a negative DX centre by taking another's electron.", "formula": "Zn3In4Ga4O16Sb", "nearest_dopants_apart_ang": 6.6, "vectors_ang": [[-3.311, 5.734, 0.0], [6.621, 0.0, 0.0], [0.0, -3.823, -8.588]]}, "structure": {"method": "r²SCAN in VASP 6.6.1 (our patched build), on a k-mesh of 4×4×4, shifted off Γ, with our own optimiser. PBEsol first relaxed 6 starts with no symmetry in a cell of 63 atoms: the dopant on its site, with its neighbours moved out or in, with a bond broken in either of two ways, and shaken. r²SCAN then relaxed the lowest few there, each with the symmetry that it nearly had, and the best once more with no symmetry and a bond stretched. That search was repeated in a cell of 28 atoms, where free electrons cost more, and its best form, if new, was tried too. The lowest, and up to five others that might be lower at this concentration, were then relaxed in this cell. A form with less symmetry is taken only if it's lower by about 0.03 eV. In r²SCAN, a dopant whose valence differs from the replaced atom's began with a moment, and unless one is given lost it, or was lower without it. A hybrid's own relaxation, which wasn't run, might trap a carrier that this leaves free.", "known_error": "The search can miss a lower form for a dopant with two or more spare electrons. ", "site": "Zn site, beside 4 O", "point_group": "m", "keeps_the_site's_symmetry": false, "dopant's_move_ang": 0.3, "atoms'_largest_offset_from_that_point_group_ang": 0.001, "bonds_ang": ["O 2.008", "O 2.009", "O 2.054", "O 2.604"], "the_replaced_atom's_bonds_ang": ["O 1.969", "O 1.993", "O 1.993", "O 1.993"], "atoms_near_the_dopant_ang": ["Sb 0.000 0.000 0.000", "O 1.806 -0.695 0.537", "O 0.301 1.912 0.538", "O 0.411 0.239 -1.998", "O 0.109 0.063 2.412", "O -2.125 -1.225 0.872", "Zn -1.387 -2.773 0.014", "Zn -3.096 0.188 0.015", "Ga -1.586 -0.914 2.654"], "other_forms": [{"energy_over_it_eV": 0.16, "site": "Zn site, beside 4 O", "point_group": "m", "keeps_the_site's_symmetry": false, "dopant's_move_ang": 0.32, "bonds_ang": ["O 2.072", "O 2.142", "O 2.159", "O 2.159"]}], "notes": ["Here the host is distorted throughout the cell, which changes its bands too.", "Another site or form lies close, and the other methods might prefer it."]}, "lattice_strain": {"method": "r²SCAN in VASP 6.6.1 (our patched build): the doped cell's stress, less the undoped cell's and corrected for the plane waves' cutoff and the forces left on its atoms, over the host's stiffness. This is the strain that would free the cell, to first order, averaged over the dopant's orientations. It includes the free carriers' own effect. The bands below are at the undoped lattice, and the gap's further change is the undoped host's under this strain, in r²SCAN.", "known_error": "Against measured lattices, for 17 dopants in Si, Ge, diamond, GaAs, GaSb and two oxides, the median error in the strain over the dopants' density was 0.25 Å³, or 9%, with every sign right, which passed our check. In those oxides, Nb's in SrTiO₃ was 1% too large, and Sn's in In₂O₃ 37% too small. It has no layered host.", "mean_linear_strain_percent": 1.2, "by_axis_percent": {"across c": 0.96, "along c": 1.682}, "linear_strain_over_the_dopants'_density_ang3": 3.91, "gap's_further_change_eV": -0.151}, "bands": {"method": "Each method is a self-consistent run in VASP 6.6.1 (our patched build) on the structure above, with a Gaussian smearing of 0.08 eV and no spin–orbit coupling. Our own script unfolds its orbitals by projecting them on the host's Bloch states. A doped cell's band edge is where most of the weight of the host's edge state has gone, so the dopant's own states may lie in the gap beyond it. Where the dopant splits degenerate states, an edge or valley is the mean of those that fold onto one k-point of the cell. Changes are from the same cell with no dopant, and an edge's own shift is against the mean potential at the cores of the host's atoms beyond the dopant's neighbours. A share on an atom is that of the weight within all the atoms' spheres. Carriers count as free where over half of their orbital (or 35%, if that gives a whole number of them) lies on the host's few states nearest the edge, or nearly all on its nearest dozen, and the edge itself holds some. Two filled orbitals that share one such state evenly count as one. The plane waves reach 430 eV, with the PAW files Ga_d_GW, In_d_GW, O_GW, Sb_GW and Zn_GW. The undoped host's Fermi surface for that many carriers comes from fine k-meshes of its primitive cell, in the same method, at 0 K, and gives the rigid bands' values. The unfolded band's shift and slope at 2 pairs of k-points then give the values with the dopant, and those with the same carriers in a uniform background in its place. Those points lie away from the array's Bragg planes, on HSE06's surface for the nearest of 0.5, 1, 2 or 3 carriers in the cell. An ordered array also slows an orbital just by mixing in the host's states that it folds nearby, as a random alloy wouldn't. So the slope is divided by that which the same mixture of up to 14 of the nearest would have in the rigid bands. The Fermi level and the edges keep the array's repulsion between those states, except among nearly level ones, whose mean is taken. The optical mass is ne²/ε₀ωp², with ωp unscreened, so a measured plasma edge lies lower by about √ε∞. It has no enhancement by phonons. None of these functionals has the carriers' dynamical screening, which narrows a real doped crystal's gap, and only the hybrid has part of their exchange. The absorption edge is the lowest vertical transition that the carriers don't block, whether or not it's allowed, with no excitons or band tails. The band that holds no carriers is taken to shift as its edge does. Levels are from the doped cell's valence edge, and their ranges are over the k-points that were run. The dopant's own are the states with over a quarter of their weight on it, within the energies that were looked at. For these levels, an edge that isn't well defined is taken as the undoped cell's, aligned by the potential at the cores, or, in a cell with no free carriers or partly filled band, as its lowest empty level, if that is higher.", "known_error": "The masses missed our check against measured plasma energies: for 10 pairs of host and dopant, HSE06's median error was 32%, and the meta-GGAs' 19 to 34%. In HSE06, Mo in In₂O₃ got no mass, and counts as a miss. P in Ge was within 1%, Sn in In₂O₃ about 10% too light, C in GaAs 45% too heavy, and Nb in SrTiO₃ 65% too light. Two labs' masses for Al in ZnO themselves differ by a factor of 1.8. The rise of the absorption edge, or of the Fermi level over the valence edge, missed our check: for 10 donors in oxides and GaN, HSE06's was always above the measured one, by a median of 0.24 eV, or 82%, and the meta-GGAs' by 0.23 to 0.29 eV. It had the right order in 39 of the 41 pairs of one lab's samples that differ by over 0.05 eV. The gap's narrowing by carriers missed our check: for Si in β-Ga₂O₃ and Zn in GaAs, HSE06 gave only about 12% of that inferred from measurements, and the meta-GGAs about 5%. Which of a dopant's carriers are bound, and its own levels, weren't checked against measurements, and one dopant in a cell can't be a mixture of charge states. Mo on 6.25% of In₂O₃'s In sites has no free electrons here in HSE06, though measured Mo-doped films have 2 to 5×10²⁰ cm⁻³. In our tests on F in ZnO and Al in Si, a cutoff of 620 eV with finer grids moved the meta-GGAs' change of gap, Fermi level and mass by at most 1%. For Al in 54 atoms of Si, a finer k-mesh moved HSE06's by 3%, 1% and under 1%. The array's shape matters. For 147 dopants in two shapes of cell, scaled to one concentration, r²SCAN's change of gap differed by a median of 0.012 eV (28% of it), and for one in ten by over 0.04 eV, or more than its own size. Between two shapes of cell, for 120 donors and acceptors in r²SCAN, the dopant's effect on the Fermi level differed by a median of 0.006 eV (2% of its depth), and for one in ten by over 0.04 eV (9%). Its effect on the mass differed by under 4% of the mass for nine in ten. ", "HSE06, a screened hybrid": {"k_mesh": "3×3×3, through Γ", "spin": "It was run without spin.", "outcome": "Each dopant gives 1 free electron to the host's conduction band, or 3.1×10²¹ cm⁻³.", "undoped_gap_eV": 2.996, "conduction_edge": {"shift_eV": 0.484, "weight_kept_percent": 62, "on_the_dopant_percent": 13.0, "split_between": [{"shift_eV": -2.343, "weight_percent": 30}, {"shift_eV": 0.484, "weight_percent": 62}]}, "valence_edge": {"note": "It isn't well defined, since the dopant spreads its weight over levels that lie well apart.", "split_between": [{"shift_eV": -0.381, "weight_percent": 13}, {"shift_eV": -0.041, "weight_percent": 11}, {"shift_eV": 0.771, "weight_percent": 8}]}, "free_electrons": {"undoped_in_a_uniform_background": {"gap_change_eV": -0.244, "absorption_edge's_rise_eV": 1.874, "optical_mass_in_electron_masses": 0.607, "unscreened_plasma_energy_eV": 2.64}, "undoped_with_rigid_bands": {"absorption_edge's_rise_eV": 2.008, "optical_mass_in_electron_masses": 0.634, "optical_mass_by_axis": {"across c": 0.532}, "unscreened_plasma_energy_eV": 2.58, "states_at_the_fermi_level_per_eV_cm3": 3.2e+21}}, "band_at_the_fermi_surface": {"slope_over_the_undoped_band's": 0.87, "at_each_pair_of_k_points": [0.86, 0.87], "with_only_the_seven_nearest_put_down_to_the_array": 0.83, "with_the_array's_own_slowing": 0.74, "weight_kept_percent": 76, "on_the_dopant_percent": 8.1, "mostly_in_its_shell": "p", "on_the_replaced_atom_when_undoped_percent": 2.0}, "impurity_bands_in_the_gap": [{"mean_eV": 1.24, "range_eV": [0.65, 1.4], "filled_percent": 100, "on_the_dopant_percent": 31, "on_its_neighbours_percent": 52, "can_hold_electrons": 2}], "dopant's_own_levels": [{"shell": "s", "lies": "in the gap", "mean_eV": 1.27, "range_eV": [0.96, 1.4], "filled_percent": 100, "on_the_dopant_percent": 32}], "energies_looked_at_eV": [-1.4, 7.0], "notes": ["The dopant's effect on the Fermi level's depth is uncertain, as another method's note shows."]}, "r²SCAN, a meta-GGA": {"k_mesh": "6×6×6, shifted off Γ", "spin": "It was run without spin.", "outcome": "Each dopant gives 1 free electron to the host's conduction band, or 3.1×10²¹ cm⁻³.", "undoped_gap_eV": 1.748, "conduction_edge": {"shift_eV": 0.769, "weight_kept_percent": 56, "on_the_dopant_percent": 14.0, "split_between": [{"shift_eV": -1.492, "weight_percent": 35}, {"shift_eV": 0.769, "weight_percent": 56}]}, "valence_edge": {"note": "It isn't well defined, since the dopant spreads its weight over levels that lie well apart.", "split_between": [{"shift_eV": -0.875, "weight_percent": 9}, {"shift_eV": -0.483, "weight_percent": 13}, {"shift_eV": -0.133, "weight_percent": 12}, {"shift_eV": 0.389, "weight_percent": 8}]}, "free_electrons": {"undoped_in_a_uniform_background": {"gap_change_eV": -0.003, "absorption_edge's_rise_eV": 1.996, "optical_mass_in_electron_masses": 0.653, "unscreened_plasma_energy_eV": 2.55}, "undoped_with_rigid_bands": {"absorption_edge's_rise_eV": 1.981, "optical_mass_in_electron_masses": 0.655, "optical_mass_by_axis": {"across c": 0.56}, "unscreened_plasma_energy_eV": 2.54, "states_at_the_fermi_level_per_eV_cm3": 3.4e+21}}, "band_at_the_fermi_surface": {"slope_over_the_undoped_band's": 0.83, "at_each_pair_of_k_points": [0.82, 0.84], "with_only_the_seven_nearest_put_down_to_the_array": 0.79, "with_the_array's_own_slowing": 0.71, "weight_kept_percent": 75, "on_the_dopant_percent": 7.7, "mostly_in_its_shell": "p", "on_the_replaced_atom_when_undoped_percent": 1.9}, "impurity_bands_in_the_gap": [{"mean_eV": 0.84, "range_eV": [0.26, 1.04], "filled_percent": 100, "on_the_dopant_percent": 27, "on_its_neighbours_percent": 54, "can_hold_electrons": 2}], "energies_looked_at_eV": [-1.6, 6.0], "notes": ["The dopant's effect on the Fermi level's depth is uncertain. Against the uniform background it's -0.76 eV by the sampled k-points, but -0.85 eV by the two cells' own k-meshes, of a depth of 1.24 eV."]}, "TASK, a meta-GGA made for band gaps": {"k_mesh": "6×6×6, shifted off Γ", "spin": "It was run without spin.", "outcome": "The dopant mixes so strongly with the host's conduction band that its electrons are neither clearly free nor clearly bound, so they are given no number, Fermi level or mass.", "undoped_gap_eV": 2.669, "conduction_edge": {"note": "It isn't well defined, since the dopant spreads its weight over levels that lie well apart.", "split_between": [{"shift_eV": -2.226, "weight_percent": 25}, {"shift_eV": 0.542, "weight_percent": 66}]}, "valence_edge": {"note": "It isn't well defined, since the dopant spreads its weight over levels that lie well apart.", "split_between": [{"shift_eV": -0.479, "weight_percent": 12}, {"shift_eV": -0.089, "weight_percent": 13}, {"shift_eV": 0.53, "weight_percent": 9}]}, "conduction_band_at_the_level_that_one_electron_for_each_dopant_would_reach": {"slope_over_the_undoped_band's": 0.8, "at_each_pair_of_k_points": [0.82, 0.78], "with_only_the_seven_nearest_put_down_to_the_array": 0.74, "with_the_array's_own_slowing": 0.65, "weight_kept_percent": 69, "on_the_dopant_percent": 10.0, "mostly_in_its_shell": "p", "on_the_replaced_atom_when_undoped_percent": 1.9}, "impurity_bands_in_the_gap": [{"mean_eV": 0.91, "range_eV": [0.44, 1.1], "filled_percent": 100, "on_the_dopant_percent": 28, "on_its_neighbours_percent": 56, "can_hold_electrons": 2}], "dopant's_own_levels": [{"shell": "s", "lies": "in the gap", "mean_eV": 0.94, "range_eV": [0.72, 1.1], "filled_percent": 100, "on_the_dopant_percent": 28}], "energies_looked_at_eV": [-1.5, 6.2]}, "LAK, a meta-GGA made for gaps and bonding": {"k_mesh": "6×6×6, shifted off Γ", "spin": "It was run without spin.", "outcome": "Each dopant gives 1 free electron to the host's conduction band, or 3.1×10²¹ cm⁻³.", "undoped_gap_eV": 1.981, "conduction_edge": {"shift_eV": 0.755, "weight_kept_percent": 59, "on_the_dopant_percent": 14.0, "split_between": [{"shift_eV": -1.642, "weight_percent": 32}, {"shift_eV": 0.755, "weight_percent": 59}]}, "valence_edge": {"note": "It isn't well defined, since the dopant spreads its weight over levels that lie well apart.", "split_between": [{"shift_eV": -0.905, "weight_percent": 8}, {"shift_eV": -0.491, "weight_percent": 13}, {"shift_eV": -0.126, "weight_percent": 13}, {"shift_eV": 0.454, "weight_percent": 8}]}, "free_electrons": {"undoped_in_a_uniform_background": {"gap_change_eV": 0.034, "absorption_edge's_rise_eV": 1.998, "optical_mass_in_electron_masses": 0.641, "unscreened_plasma_energy_eV": 2.57}, "undoped_with_rigid_bands": {"absorption_edge's_rise_eV": 1.954, "optical_mass_in_electron_masses": 0.642, "optical_mass_by_axis": {"across c": 0.554}, "unscreened_plasma_energy_eV": 2.57, "states_at_the_fermi_level_per_eV_cm3": 3.4e+21}}, "band_at_the_fermi_surface": {"slope_over_the_undoped_band's": 0.83, "at_each_pair_of_k_points": [0.83, 0.83], "with_only_the_seven_nearest_put_down_to_the_array": 0.78, "with_the_array's_own_slowing": 0.7, "weight_kept_percent": 75, "on_the_dopant_percent": 8.1, "mostly_in_its_shell": "p", "on_the_replaced_atom_when_undoped_percent": 2.0}, "impurity_bands_in_the_gap": [{"mean_eV": 0.89, "range_eV": [0.34, 1.09], "filled_percent": 100, "on_the_dopant_percent": 28, "on_its_neighbours_percent": 54, "can_hold_electrons": 2}], "dopant's_own_levels": [{"shell": "s", "lies": "in the gap", "mean_eV": 0.93, "range_eV": [0.69, 1.09], "filled_percent": 100, "on_the_dopant_percent": 29}, {"shell": "p", "lies": "in the conduction band", "mean_eV": 4.5, "range_eV": [4.01, 4.92], "filled_percent": 0, "on_the_dopant_percent": 41}], "energies_looked_at_eV": [-1.6, 6.2], "notes": ["The dopant's effect on the Fermi level's depth is uncertain. Against the uniform background it's -0.72 eV by the sampled k-points, but -0.81 eV by the two cells' own k-meshes, of a depth of 1.25 eV."]}}, "run_times": ["PBEsol relaxation of a doped cell in VASP, 12 runs (28 to 63 atoms): 82 to 406 s each on 8 vCPUs (AMD EPYC, Intel Xeon).", "r²SCAN relaxation of a doped cell in VASP, 12 runs (28 to 63 atoms): 670 to 6,177 s each on 32 vCPUs (AMD EPYC, Intel Xeon).", "r²SCAN relaxation of a doped cell in VASP, 7 runs (28 atoms): 983 to 3,398 s each on 16 vCPUs (AMD EPYC).", "r²SCAN relaxation of a doped cell in VASP (28 atoms): 1,110 s on 8 vCPUs (AMD EPYC).", "r²SCAN bands of the doped cell in VASP (28 atoms): 1,159 s on 32 vCPUs (AMD EPYC).", "r²SCAN stress of the doped cell in VASP (28 atoms): 1,694 s on 32 vCPUs (AMD EPYC).", "r²SCAN stress of the undoped cell in VASP (28 atoms): 1,023 s on 16 vCPUs (AMD EPYC).", "r²SCAN bands of the undoped cell in VASP (28 atoms): 681 s on 16 vCPUs (AMD EPYC).", "r²SCAN bands of the undoped cell with carriers in a uniform background in VASP (28 atoms): 618 s on 16 vCPUs (AMD EPYC).", "TASK bands of the doped cell in VASP (28 atoms): 2,212 s on 32 vCPUs (AMD EPYC).", "TASK bands of the undoped cell in VASP (28 atoms): 800 s on 16 vCPUs (Intel Xeon).", "TASK bands of the undoped cell with carriers in a uniform background in VASP (28 atoms): 610 s on 16 vCPUs (AMD EPYC).", "LAK bands of the doped cell in VASP (28 atoms): 978 s on 32 vCPUs (AMD EPYC).", "LAK bands of the undoped cell in VASP (28 atoms): 643 s on 16 vCPUs (AMD EPYC).", "LAK bands of the undoped cell with carriers in a uniform background in VASP (28 atoms): 654 s on 16 vCPUs (AMD EPYC).", "HSE06 bands of the doped cell in VASP (28 atoms): 4,841 s on 32 vCPUs (AMD EPYC).", "HSE06 bands of the undoped cell in VASP (28 atoms): 2,366 s on 32 vCPUs (AMD EPYC).", "HSE06 bands of the undoped cell with carriers in a uniform background in VASP (28 atoms): 2,464 s on 32 vCPUs (AMD EPYC)."]}